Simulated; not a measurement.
{"material": "amorphous SiO₂/largely crystalline HfO₂ with an oxide layer of 75% Pb and 25% Ta", "family": "dipole layers between amorphous silica and largely crystalline hafnia", "design": {"dopant": "Pb", "codopant": "Ta", "share": 25}, "added_cations_1e14_per_cm2": {"Pb": 5.44, "Ta": 1.81}, "method": "Learned potentials made this structure. NEP89 quenched the two films, and PET-MAD relaxed them, and then, with every mass set to 25 u, melted the middle of the stack at 5000 K, held it at 3200 K for 4.5 ps, cooled it to 1400 K in 9 ps and then to 100 K, and relaxed it. r²SCAN at 500 eV (PAW, Γ point, dipole correction) then relaxed it for up to 12 steps, towards 0.12 eV/Å. Atoms tagged 0 stayed where the potentials put them, and those tagged 2 moved as one body. The undoped stacks' and crystalline oxides' values were calculated beforehand in the DFT code, with the same PAW files. A threshold shift is the vacuum step of a blank, which is the same stack with a layer of HfO₂, less this stack's.", "check_against_measurements": "This method missed its check: for six elements, differences between mean shifts were 0.32 V off, where 0.25 was allowed and predicting no change gives 0.44. That supports a large change's direction, and not its size. The other quantities are unchecked. No measured shift was compared for Pb.", "limits": "There is no silicon channel, gate metal or fixed charge, and the layer was put at the interface by hand. The potentials have no explicit long-range electrostatics. PET-MAD's energies favour large dipoles more than r²SCAN's do, so it probably exaggerates differences between layers. The slab's free faces can set its gap. The melt's height is fixed by an assumed volume for each oxide, which the added thickness mostly repeats.", "note": "This is one small glass. Its step scatters from glass to glass by 0.6 to 1.2 V, depending on the layer, so only the mean of many is a prediction. A state's shares are as the DFT code divides it among the atoms, and another division would give other shares.", "zero_of_the_shifts": "The blank only adds HfO₂ to HfO₂, which should shift nothing, yet its vacuum step lies 0.26 ± 0.05 V from that of the stack with no layer, for an unknown cause. So the zero of these shifts is unsure by about that much, and those from the blank were mostly more negative than the measured ones.", "threshold_shift_of_all_cells_V": {"mean": -0.718, "standard_error": 0.073, "cells": 128, "mean_from_the_stack_with_no_layer": -0.453}, "r2SCAN": {"vacuum_step_hafnia_less_silica_eV": -1.803, "slab_gap_eV": 3.164, "highest_filled_state_shares": {"O": 0.74, "Si": 0.02, "Hf": 0.01, "Pb": 0.23, "Ta": 0.0}, "lowest_empty_state_shares": {"O": 0.34, "Si": 0.0, "Hf": 0.08, "Pb": 0.04, "Ta": 0.54}, "threshold_shift_V": 0.827, "largest_force_left_eV_per_angstrom": 0.068, "dopants": {"Pb": {"effective_coordination_number": 3.32, "oxygen_bond_angstrom": 2.338, "share_of_its_oxygens_on_Si": 0.47, "share_of_its_oxygens_on_Hf": 0.59}, "Ta": {"effective_coordination_number": 4.24, "oxygen_bond_angstrom": 1.886, "share_of_its_oxygens_on_Si": 0.0, "share_of_its_oxygens_on_Hf": 0.88}}, "Si_O_Si_bridges": 42, "oxygens_on_one_Si": 12, "O_O_bonds": 0}, "structure_from_the_learned_potentials": {"cell_angstrom": [10.5, 10.5, 30.0], "elements": "O O O O O O Si O Si Si Si O O O O O Si Si Si O O O O O O Si Si Si O O O Si O O O O Si O O O O Si O O O O Si Si O O Si Si O O Si O O O O O Si Si Si Si O O O Si O O O Si O O Hf O O Hf O Hf O O O Hf O Hf O O O O Hf O Hf Hf Hf Hf O O O O O O Hf O O O Hf O Hf O O O O Hf O O Hf Hf O O O Hf O O Hf O Hf O O O Hf Hf O O O Hf Hf O O O O Hf O O Pb O O Ta Pb O O Pb O Pb O Pb O O Ta O Pb O O", "tags": "1011100110110100010100100110001000010111100100001000111100111110010101012111221222212211122121112112112221111211222212122112211221112212211122211111111111111111111", "positions_angstrom": [[8.142, 2.602, 10.107], [5.072, 6.774, 6.637], [6.224, 6.353, 10.818], [8.774, 4.056, 12.311], [3.348, 6.301, 16.357], [7.881, 7.636, 6.3], [1.552, 8.604, 6.642], [7.975, 4.149, 14.891], [4.91, 6.362, 11.776], [4.148, 9.952, 6.475], [7.324, 10.209, 11.273], [3.688, 6.654, 10.75], [2.979, 3.093, 6.544], [6.657, 8.75, 11.186], [3.766, 5.393, 8.367], [9.77, 1.144, 8.732], [4.413, 2.364, 6.776], [4.705, 8.839, 13.835], [8.202, 1.289, 9.136], [4.66, 4.868, 12.41], [1.189, 4.68, 8.126], [5.832, 3.13, 6.468], [0.642, 0.198, 13.079], [2.469, 7.542, 7.507], [9.342, 5.638, 5.579], [6.447, 6.995, 17.667], [4.597, 0.761, 11.855], [9.357, 4.074, 6.026], [6.7, 7.83, 8.492], [0.802, 9.751, 7.506], [1.448, 6.323, 9.883], [0.252, 5.694, 8.987], [4.373, 0.968, 5.928], [9.897, 6.681, 7.987], [2.63, 5.498, 6.044], [8.658, 7.364, 10.273], [3.447, 0.871, 8.929], [10.308, 2.127, 11.397], [0.5, 10.213, 10.346], [4.155, 2.272, 12.33], [10.399, 5.034, 14.193], [7.42, 2.819, 6.748], [1.883, 1.278, 8.746], [3.05, 4.098, 10.5], [0.444, 3.66, 5.938], [4.423, 2.023, 8.364], [1.805, 4.212, 6.669], [0.62, 0.262, 8.745], [6.226, 0.759, 11.832], [3.784, 10.035, 8.068], [9.432, 7.019, 6.447], [6.34, 7.835, 6.914], [3.566, 8.753, 15.037], [9.943, 4.648, 10.028], [7.088, 7.556, 10.103], [7.827, 7.287, 18.498], [8.34, 2.939, 5.34], [7.462, 1.465, 7.681], [4.704, 7.435, 12.972], [3.845, 0.53, 10.452], [3.487, 3.768, 12.05], [8.846, 4.898, 13.743], [2.953, 5.575, 9.806], [3.541, 6.37, 7.092], [8.438, 3.956, 7.424], [7.529, 10.486, 9.695], [2.795, 9.296, 5.77], [9.327, 3.394, 10.938], [5.598, 9.187, 6.35], [8.808, 10.378, 11.936], [0.24, 7.899, 5.903], [10.371, 0.485, 11.707], [7.747, 3.125, 22.642], [10.273, 2.454, 18.396], [2.476, 10.019, 20.47], [6.176, 10.464, 20.045], [7.746, 10.126, 22.643], [3.908, 1.372, 23.139], [3.604, 10.21, 18.809], [1.243, 6.62, 24.234], [7.79, 1.374, 24.6], [10.275, 6.622, 22.841], [10.274, 3.122, 22.843], [4.802, 1.32, 19.253], [2.538, 4.871, 24.611], [1.243, 3.12, 24.235], [7.912, 2.087, 16.757], [6.373, 7.767, 20.609], [6.371, 2.509, 19.23], [7.79, 4.873, 24.598], [6.498, 3.12, 24.229], [3.036, 6.83, 18.983], [9.16, 4.872, 23.127], [10.353, 4.525, 18.908], [3.338, 4.495, 17.254], [7.512, 3.499, 20.465], [0.097, 1.371, 24.655], [8.276, 4.355, 18.525], [5.447, 5.962, 18.448], [5.351, 1.37, 24.66], [8.312, 6.428, 13.392], [2.479, 0.924, 15.047], [1.244, 10.12, 24.235], [0.096, 4.872, 24.657], [2.497, 6.624, 22.653], [1.306, 4.718, 17.656], [7.167, 4.088, 16.723], [3.651, 5.031, 21.04], [2.397, 2.958, 20.557], [10.273, 10.121, 22.844], [8.552, 1.406, 20.97], [6.977, 6.168, 16.359], [5.021, 10.121, 22.848], [6.497, 6.62, 24.228], [2.538, 1.374, 24.612], [5.35, 8.37, 24.66], [1.325, 9.818, 15.024], [9.16, 1.371, 23.127], [3.471, 2.925, 18.836], [2.495, 3.126, 22.652], [7.748, 6.625, 22.642], [4.878, 6.53, 20.311], [1.438, 1.254, 20.438], [2.538, 8.373, 24.609], [3.91, 8.371, 23.138], [8.882, 8.518, 20.977], [8.041, 6.671, 20.429], [5.35, 4.871, 24.66], [7.79, 8.372, 24.597], [10.369, 6.5, 19.514], [3.531, 8.089, 17.11], [1.805, 6.668, 20.519], [0.096, 8.37, 24.657], [5.021, 3.121, 22.848], [6.195, 9.095, 14.34], [6.497, 10.12, 24.229], [9.161, 8.371, 23.127], [8.726, 10.358, 18.755], [3.943, 1.419, 21.017], [1.74, 8.922, 16.882], [5.022, 6.62, 22.846], [3.908, 4.87, 23.139], [2.495, 10.127, 22.653], [1.185, 4.54, 20.443], [0.952, 2.752, 14.439], [6.479, 5.149, 20.724], [3.602, 8.189, 21.066], [9.315, 1.181, 17.49], [7.946, 7.986, 15.019], [0.624, 8.108, 14.285], [2.207, 3.887, 12.976], [4.364, 1.984, 15.048], [2.832, 3.526, 15.669], [10.317, 8.338, 18.158], [10.263, 0.259, 16.174], [10.039, 7.288, 11.973], [9.045, 4.804, 20.977], [5.557, 8.298, 17.311], [7.884, 10.191, 20.539], [5.265, 3.703, 16.746], [1.932, 6.231, 14.273], [4.168, 10.112, 12.908], [1.148, 8.612, 20.135]]}, "structure_after_r2SCAN": {"cell_angstrom": [10.5, 10.5, 30.0], "elements": "O O O O O O Si O Si Si Si O O O O O Si Si Si O O O O O O Si Si Si O O O Si O O O O Si O O O O Si O O O O Si Si O O Si Si O O Si O O O O O Si Si Si Si O O O Si O O O Si O O Hf O O Hf O Hf O O O Hf O Hf O O O O Hf O Hf Hf Hf Hf O O O O O O Hf O O O Hf O Hf O O O O Hf O O Hf Hf O O O Hf O O Hf O Hf O O O Hf Hf O O O Hf Hf O O O O Hf O O Pb O O Ta Pb O O Pb O Pb O Pb O O Ta O Pb O O", "tags": "1011100110110100010100100110001000010111100100001000111100111110010101012111221222212211122121112112112221111211222212122112211221112212211122211111111111111111111", "positions_angstrom": [[8.122, 2.605, 10.091], [5.072, 6.774, 6.637], [6.263, 6.325, 10.77], [8.799, 4.114, 12.231], [3.51, 6.471, 16.121], [7.881, 7.636, 6.3], [1.552, 8.604, 6.642], [8.167, 4.357, 14.762], [4.966, 6.355, 11.741], [4.148, 9.952, 6.475], [7.381, 10.182, 11.258], [3.715, 6.653, 10.748], [2.979, 3.093, 6.544], [6.728, 8.72, 11.172], [3.766, 5.393, 8.367], [9.77, 1.144, 8.732], [4.413, 2.364, 6.776], [4.848, 8.888, 13.716], [8.202, 1.289, 9.136], [4.696, 4.873, 12.386], [1.189, 4.68, 8.126], [5.832, 3.13, 6.468], [0.72, 0.257, 13.013], [2.469, 7.542, 7.507], [9.342, 5.638, 5.579], [6.604, 7.196, 17.422], [4.673, 0.785, 11.789], [9.357, 4.074, 6.026], [6.7, 7.83, 8.492], [0.802, 9.751, 7.506], [1.457, 6.314, 9.888], [0.252, 5.694, 8.987], [4.373, 0.968, 5.928], [9.897, 6.681, 7.987], [2.63, 5.498, 6.044], [8.707, 7.338, 10.206], [3.447, 0.871, 8.929], [10.299, 2.14, 11.34], [0.515, 10.204, 10.333], [4.268, 2.296, 12.27], [10.558, 5.209, 13.937], [7.42, 2.819, 6.748], [1.883, 1.278, 8.746], [3.111, 4.09, 10.45], [0.444, 3.66, 5.938], [4.423, 2.023, 8.364], [1.805, 4.212, 6.669], [0.62, 0.262, 8.745], [6.298, 0.768, 11.77], [3.784, 10.035, 8.068], [9.432, 7.019, 6.447], [6.34, 7.835, 6.914], [3.724, 8.887, 14.918], [9.944, 4.63, 9.966], [7.137, 7.53, 10.075], [7.997, 7.469, 18.231], [8.34, 2.939, 5.34], [7.462, 1.465, 7.681], [4.81, 7.444, 12.93], [3.862, 0.538, 10.435], [3.547, 3.761, 11.992], [8.992, 5.064, 13.563], [2.97, 5.578, 9.801], [3.541, 6.37, 7.092], [8.438, 3.956, 7.424], [7.591, 10.45, 9.682], [2.795, 9.296, 5.77], [9.326, 3.409, 10.883], [5.598, 9.187, 6.35], [8.867, 10.345, 11.933], [0.24, 7.899, 5.903], [10.406, 0.524, 11.672], [7.902, 3.336, 22.371], [10.428, 2.655, 18.133], [2.657, 10.217, 20.2], [6.329, 10.692, 19.787], [7.902, 10.338, 22.372], [4.064, 1.583, 22.869], [3.785, 10.42, 18.548], [1.398, 6.832, 23.964], [7.946, 1.585, 24.329], [10.43, 6.834, 22.57], [10.429, 3.334, 22.572], [4.972, 1.537, 18.97], [2.693, 5.082, 24.34], [1.399, 3.332, 23.964], [8.042, 2.273, 16.521], [6.552, 7.982, 20.318], [6.535, 2.741, 18.964], [7.946, 5.084, 24.327], [6.653, 3.331, 23.958], [3.218, 7.0, 18.744], [9.316, 5.083, 22.856], [10.532, 4.726, 18.625], [3.523, 4.678, 17.018], [7.685, 3.713, 20.202], [0.252, 1.582, 24.384], [8.44, 4.572, 18.297], [5.615, 6.15, 18.198], [5.506, 1.581, 24.39], [8.452, 6.585, 13.201], [2.613, 1.081, 14.888], [1.399, 10.331, 23.964], [0.252, 5.083, 24.386], [2.652, 6.836, 22.383], [1.47, 4.912, 17.374], [7.309, 4.279, 16.532], [3.811, 5.237, 20.782], [2.562, 3.149, 20.291], [10.428, 10.332, 22.573], [8.707, 1.607, 20.712], [7.107, 6.372, 16.106], [5.177, 10.332, 22.577], [6.652, 6.831, 23.958], [2.693, 1.586, 24.341], [5.505, 8.581, 24.389], [1.492, 9.95, 14.87], [9.316, 1.583, 22.857], [3.637, 3.133, 18.584], [2.651, 3.337, 22.381], [7.903, 6.836, 22.371], [5.056, 6.735, 20.069], [1.614, 1.447, 20.168], [2.694, 8.584, 24.338], [4.065, 8.582, 22.867], [9.052, 8.723, 20.711], [8.224, 6.874, 20.156], [5.506, 5.082, 24.389], [7.945, 8.584, 24.326], [10.539, 6.699, 19.252], [3.693, 8.243, 16.93], [1.963, 6.858, 20.256], [0.251, 8.581, 24.386], [5.177, 3.332, 22.577], [6.351, 9.19, 14.139], [6.653, 10.331, 23.959], [9.316, 8.582, 22.856], [8.875, 10.578, 18.509], [4.124, 1.632, 20.744], [1.915, 9.109, 16.763], [5.177, 6.831, 22.575], [4.064, 5.082, 22.868], [2.651, 10.338, 22.382], [1.354, 4.725, 20.156], [1.057, 2.907, 14.458], [6.651, 5.359, 20.471], [3.784, 8.403, 20.8], [9.461, 1.384, 17.234], [8.13, 8.128, 14.83], [0.828, 8.193, 14.215], [2.238, 3.835, 12.866], [4.53, 2.085, 14.902], [3.013, 3.678, 15.463], [10.465, 8.556, 17.893], [10.414, 0.385, 15.98], [10.154, 7.572, 11.848], [9.221, 5.008, 20.72], [5.716, 8.507, 17.105], [8.035, 10.391, 20.273], [5.416, 3.876, 16.51], [2.109, 6.346, 14.056], [4.236, 10.112, 12.795], [1.329, 8.813, 19.878]]}, "run_times": ["melt and quench of 2 cells with the learned potential PET-MAD, 64 runs (163 atoms): 2,686 to 6,185 s each on 4 vCPUs (AMD EPYC).", "r²SCAN relaxation, 128 runs (163 atoms): 104 to 767 s each on 16 vCPUs (AMD EPYC, Intel Xeon).", "HSE06 single point, 4 runs (163 atoms): 394 to 766 s each on 16 vCPUs (AMD EPYC, Intel Xeon)."]}